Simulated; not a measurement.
{"formula": "La3Nb2N6", "space_group": "I4/mmm", "property": "relaxed structure and formation energy", "method": {"name": "r²SCAN", "program": "dft", "known_error": "On compounds other than oxides and halides in our tests, it missed measured formation enthalpies by 0.06 eV per atom and volumes by 1.6% on average. Its competing phases and elements may have used any of our builds. Put on one zero, their energies agreed within 0.13 meV per atom in nine of ten, but about one magnetic run in fifty ended in another state."}, "notes": ["A learned potential took the relaxation's first steps, and DFT finished it. No distortion of lower symmetry was looked for, except any that an order of spins or orbitals brings, so the crystal may be unstable against one.", "The hull is built from a list of measured and predicted phases of these elements, in the same method. Most of those were relaxed by a learned potential and then loosely by DFT, which in a few left the potential's cell as it was.", "In our tests the cohesive energies of 22 transition metals missed by 0.4 eV per atom on average, and a compound carries its elements' errors in proportion.", "The states at the Fermi level are averaged over about 0.1 eV.", "A label such as La1 counts that element's sites, in the structure's order.", "The formation energy is relative to double hcp La, bcc Nb and N₂ molecules.", "Our list of phases has no other structure of this formula, so none was compared."], "structure": {"cell": {"a": 4.077, "c": 20.146}, "sites": [["La", "2a", 0, 0, 0], ["La", "4e", 0, 0, 0.1798], ["Nb", "4e", 0, 0, 0.3982], ["N", "4e", 0, 0, 0.3019], ["N", "8g", 0, 0.5, 0.0853]], "relaxed_in": "r²SCAN", "before_relaxation": {"source": "a measured one from the Crystallography Open Database", "space_group": "I4/mmm", "cell": {"a": 4.07, "c": 20.154}, "sites": [["La", "2a", 0, 0, 0], ["La", "4e", 0, 0, 0.1798], ["Nb", "4e", 0, 0, 0.3989], ["N", "4e", 0, 0, 0.3019], ["N", "8g", 0, 0.5, 0.0847]]}}, "values": {"formation_energy_eV_per_atom": -1.561, "energy_above_hull_meV_per_atom": 0, "cohesive_energy_eV_per_atom": 6.41, "band_gap_eV": 0.0, "states_at_fermi_level_per_eV_per_atom": 0.17, "unenhanced_sommerfeld_coefficient_mJ_per_K2_per_mol_of_atoms": 0.41, "density_g_per_cm3": 6.81, "volume_Å3_per_atom": 15.22, "magnetic_order": "none", "dimensions_of_bonding": 3, "is_polar": false, "nearest_neighbours_Å": {"Nb–N": 1.94, "La–N": 2.46}, "neighbours": {"La1": "8 N at 2.67 Å, 8 Nb at 3.54 Å and 2 La at 3.62 Å [LaN₈ cube]", "La2": "9 N (1 at 2.46, 4 at 2.79 and 4 at 2.91 Å), 4 Nb at 3.28 Å and 9 La (1 at 3.62, 4 at 4.04 and 4 at 4.08 Å)", "Nb": "5 N (1 at 1.94 and 4 at 2.07 Å) and 8 La (4 at 3.28 and 4 at 3.54 Å)", "N1": "1 Nb at 1.94 Å and 5 La (1 at 2.46 and 4 at 2.91 Å)", "N2": "2 Nb at 2.07 Å (161° apart) and 4 La (2 at 2.67 and 2 at 2.79 Å)"}, "lowest_mixture_of_other_formulas": [{"formula": "LaN", "space_group": "I4mm", "share_of_atoms": 0.545, "formation_energy_eV_per_atom": -1.531, "structure_is_from": "our own calculations"}, {"formula": "Nb3N5", "space_group": "Cmcm", "share_of_atoms": 0.312, "formation_energy_eV_per_atom": -1.075, "structure_is_from": "the Materials Project"}, {"formula": "Nb5N6", "space_group": "P6_3/mcm", "share_of_atoms": 0.143, "formation_energy_eV_per_atom": -1.285, "structure_is_from": "the Materials Project"}], "energy_above_that_mixture_meV_per_atom": -208}, "measured": ["Measured at 155 K: a = 4.070 Å and c = 20.154 Å (Cario et al., Journal of Solid State Chemistry, 2001; COD 1004013). The relaxed volume is 0.3% larger. In the measured cell, the relaxed fractional coordinates put every atom within 0.02 Å of its measured place.", "Measured: volume 15.17 Å³/atom (155 K, diffraction)."], "notes_on_the_results": {"notes": ["Through its 8 N, La1 shares faces with 2 La, edges with 4 La and 8 Nb, and corners with 8 La. Through its 9 N, La2 shares faces with 5 La and 4 Nb, edges with 4 La, and corners with 8 La and 1 Nb. Through its 5 N, Nb shares faces with 4 La, edges with 4 La, and corners with 1 La and 4 Nb (Nb–N–Nb 161°).", "The LaN in the mixture lies 12 meV per atom below a measured form, which is in space group Fm-3m (COD 1537959).", "The relaxed crystal is itself among the listed phases, one from the Materials Project, and the Materials Project or the COD lists a sample in its space group.", "No lower state came from starting with parallel spins."]}, "run_times": {"relaxation_and_ground_state": ["r²SCAN single point, 5 runs (11 atoms): from 9 s (243 k-points, light settings) to 22 s (243 k-points, spin-polarised, light settings) on 4 vCPUs (AMD EPYC), summing to 85 s.", "r²SCAN relaxation, 2 runs (11 atoms): 14 s (576 k-points, 5 steps) and 16 s (243 k-points, 8 steps) on 16 vCPUs (AMD EPYC).", "r²SCAN single point with band energies (11 atoms, 256 k-points, bands at 157 k-points): 13 s on 16 vCPUs (AMD EPYC).", "Together these used 17 vCPU-minutes."]}}